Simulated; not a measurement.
{"film": "amorphous Nb₂O₅", "guest": "Sr", "method": "Plane-wave PAW DFT in our DFT code, at Γ, in fixed periodic cells with one added atom of the guest. Many starts were proposed by a learned potential, and r²SCAN found every structure here, with a cutoff of 330 eV, coarse grids and a held total spin. Energies are single points at those structures, with a free spin and the program's search for lower electronic states, in r²SCAN, r²SCAN+rVV10 and PBEsol at 570 eV, and in HSE06 and DD-PBE0 at 510 eV. (The cutoffs are smooth, and the program's warnings quote their upper ends, 10% higher.) Another method may prefer another site, spin or path than r²SCAN's. DD-PBE0 is PBE0 with 1/ε∞ of exact exchange, here 0.21. A full shell with a wide gap was tested for a magnetic state only in r²SCAN. There is no spin–orbit coupling, and no thermal or zero-point term. A cell's highest filled and lowest empty Kohn–Sham levels are given where they lie at the guest, shifted for its images, which can put them outside the gap.", "cells": "The film is modelled by 6 periodic cells, with no surface, which were chosen from 8 for a low energy and a wide gap. First the learned potential PET-MAD-S 1.6 quenched them from the melt at a median rate of about 60 K/ps, with springs to keep hot anions from pairing. r²SCAN, in an earlier build of our DFT code, then aged each by keeping whichever of over 100 local disturbances lowered it, and r²SCAN+rVV10 relaxed it to zero stress. This record uses 2 of them.", "check_against_measurements": "We found no measured energy of solution or charge level to check these against. Ten ions' bonds in silica, two silicate glasses and As₂Se₃ were a mean of 3.7% from those in X-ray absorption, and mostly too long, which missed our mark of 3%. The measured ions have compensating charges nearby, which these lack, and six are in a glass of another composition.", "known_errors": "Cells scatter by a median 0.14 eV, and in 10 trials another seed's first search moved the stablest energy by a mean of 0.15 eV (each about 6% of a typical one), and at worst by 0.65 eV. In cells four times as large, 9 energies at charge +1 moved by a mean of 0.02 eV (about 1%), 16 at +2 by 0.10 eV (2%), and 10 at higher charges by 0.25 eV (5%), and at worst by 0.53 eV. About a tenth of charged sites have a potential that is centred away from the guest, and can be further off. VASP's r²SCAN, at the same structures, differed from 21 energies of solution by a mean of 0.04 eV (1.5%). A search twice as hard found a site over 0.1 eV lower for 16 of 81 charges, and ended that much higher for 3. Real films have rarer and deeper sites, and other defects, than a few small cells do, and their density may differ.", "film_alone": {"atoms_in_a_cell": {"Nb": 30, "O": 75}, "density_g_per_cm3": 4.68, "r²SCAN_permittivity_at_Γ_as_a_median_of_three_cells": {"static": 28.26, "optical": 4.8}, "gap_at_Γ_eV": {"r²SCAN": 3.12, "r²SCAN+rVV10": 3.12, "PBEsol": 2.72, "HSE06": 4.12, "DD-PBE0": 4.53}}, "definitions": "An energy of solution is that of moving one atom from its own crystal (fcc Sr, relaxed in each semilocal method on a dense mesh), or from the vacuum, to the lowest site found in a cell. Any electrons go to or from the middle of that method's gap. A real contact sets another Fermi level, and each eV higher adds the charge × 1 eV, so a negative energy needn't mean that the metal dissolves. A charge is the whole cell's, and needn't be the guest's oxidation state. Its images are corrected by Kumagai and Oba's scheme. Charges from 0 to +2 were tried. A learned potential relaxed over 100 starts in a cell, in its voids and its bonds, and at each charge r²SCAN relaxed the lowest few and some others. In cell 1 r²SCAN also started from low sites found there for Ag. The guest replaces no atom, so a slow reaction with the film could end lower. A charge has values only if r²SCAN leaves no loose electron, hole or spin in the film in at least half of the cells, though the film's own bonds may take up or give a pair of electrons. A level under 0 or over the gap lies in a band. Two of the film's atoms count as bonded up to 0.33 Å over their covalent radii's sum, unless both are Si, Ge, B or P and they share two or more N, O or C neighbours. A bond is listed as broken or made only if their distance also changes by over 0.5 Å, and a metal's contacts with metals, Si or Ge aren't listed.", "stablest_charge_at_mid-gap": {"r²SCAN": "+2", "r²SCAN+rVV10": "+2", "PBEsol": "+2", "HSE06": "+2", "DD-PBE0": "+2"}, "its_mean_energy_of_solution_eV": {"from_its_crystal": {"r²SCAN": -7.1, "r²SCAN+rVV10": -7.36, "PBEsol": -6.6}, "from_the_free_atom": {"r²SCAN": -8.93, "r²SCAN+rVV10": -9.33, "PBEsol": -8.42, "HSE06": -8.79, "DD-PBE0": -8.67}}, "methods_agree_on": {"the_sign_from_its_crystal": true, "the_sign_from_the_free_atom": true}, "by_charge": {"+2": {"mean_from_its_crystal_eV": {"r²SCAN": -7.1, "r²SCAN+rVV10": -7.36, "PBEsol": -6.6}, "mean_from_the_free_atom_eV": {"r²SCAN": -8.93, "r²SCAN+rVV10": -9.33, "PBEsol": -8.42, "HSE06": -8.79, "DD-PBE0": -8.67}, "r²SCAN_lowest_sites": {"cell 1": {"from_its_crystal_eV": -7.23, "charge_correction_in_that_eV": 0.4, "film's_bonds_changed": {"broken": {"Nb–O": 2}}, "neighbours_Å": "O 2.44, O 2.53, O 2.57, O 2.59, O 2.60, O 2.73, O 2.86", "guest's_Bader_charge_e": 1.7, "cell's_moment_μB": 0, "atoms_within_3.6_Å_of_the_guest_xyz": "O 1.57 1.85 -0.28; O -0.63 -1.78 1.69; O -1.99 0.75 1.44; O 2.21 -0.73 -1.12; O 0.18 -2.46 -0.84; O 0.06 1.04 -2.52; O 0.25 0.47 2.80; O -0.83 3.01 -0.88; Nb 0.84 2.66 -1.86; Nb -1.33 -0.68 3.07; O -3.46 -0.67 -0.24; O -0.27 2.95 1.93; Nb 1.66 -2.36 -2.07; Nb -0.66 -3.43 0.63"}, "cell 2": {"from_its_crystal_eV": -6.97, "charge_correction_in_that_eV": 0.29, "film's_bonds_changed": {"broken": {"Nb–O": 3}, "made": {"Nb–O": 6}}, "neighbours_Å": "O 2.40, O 2.46, O 2.50, O 2.57, O 2.65, O 2.66, O 2.94", "guest's_Bader_charge_e": 1.68, "cell's_moment_μB": 0, "atoms_within_3.6_Å_of_the_guest_xyz": "O -1.41 1.38 1.38; O 0.41 -2.35 0.58; O 0.51 0.77 -2.32; O -1.83 -0.62 -1.69; O -1.65 -1.19 1.70; O 1.29 2.15 0.90; O -0.90 2.65 -0.88; O 1.92 -1.10 2.58; Nb -0.69 3.16 1.09; Nb -1.78 0.36 3.02; Nb -0.62 -0.58 -3.47"}}}}, "charges_with_no_value": {"0": "In r²SCAN an electron lies in the film, away from the guest, in most or all of the cells.", "+1": "In r²SCAN an electron lies in the film, away from the guest, in most or all of the cells."}, "doubts": ["Some of these results are doubtful; see the notes after them."], "notes_on_the_results": {"doubts": ["At charge +2 in cell 2, the film ends 0.67 eV lower in r²SCAN once the guest is taken out again, and that gain isn't counted."]}, "run_times": ["the guest's starting places, by geometry alone, 2 runs: 7 to 10 s each on 4 vCPUs (AMD EPYC 9755).", "relaxations with a learned potential, and not DFT, 12 runs (106 atoms): 6 to 18 s each on one shared H100.", "relaxations at each charge, in r²SCAN at the searches' cutoff, in our DFT code, 2 runs (106 atoms): 45 to 57 s each on one H100.", "relaxations at each charge, in r²SCAN at the searches' cutoff, in our DFT code, 2 runs (106 atoms): 2 to 128 s each on 4 vCPUs (AMD EPYC 9755).", "single points in r²SCAN, then r²SCAN+rVV10, then PBEsol, with the search for lower states, in our DFT code, 4 runs (105 to 106 atoms): 90 to 185 s each on 8 vCPUs (AMD EPYC, AMD EPYC 9755, Intel Xeon).", "single points in HSE06, then DD-PBE0, with the search for lower states, in our DFT code, 2 runs (105 atoms): 14 to 19 s each on one H200.", "relaxations of the film with the guest taken out, in r²SCAN at the searches' cutoff, in our DFT code, 2 runs (105 atoms): 113 to 216 s each on 4 vCPUs (AMD EPYC 9755).", "single points in HSE06, then DD-PBE0, with the search for lower states, in our DFT code, 2 runs (106 atoms): 16 to 21 s each on one H100.", "single points in r²SCAN, with the search for lower states, in our DFT code (105 atoms): 95 s on 8 vCPUs (AMD EPYC 9755).", "the free atom in r²SCAN, in our DFT code (1 atoms): 42 s on 8 vCPUs (AMD EPYC).", "the free atom in r²SCAN+rVV10, in our DFT code (1 atoms): 44 s on 8 vCPUs (AMD EPYC).", "the free atom in PBEsol, in our DFT code (1 atoms): 8 s on 8 vCPUs (AMD EPYC).", "the free atom in HSE06, in our DFT code (1 atoms): 36 s on 8 vCPUs (AMD EPYC).", "the free atom in DD-PBE0, in our DFT code (1 atoms): 55 s on 8 vCPUs (AMD EPYC 9755).", "the guest's own crystal, relaxed in r²SCAN, in our DFT code (1 atoms): 41 s on 8 vCPUs (AMD EPYC).", "the guest's own crystal, relaxed in r²SCAN+rVV10, in our DFT code (1 atoms): 44 s on 8 vCPUs (AMD EPYC).", "the guest's own crystal, relaxed in PBEsol, in our DFT code (1 atoms): 12 s on 8 vCPUs (AMD EPYC)."]}